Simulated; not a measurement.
{"formula": "YNi3Al9", "space_group": "R32", "property": "surface energy and work function", "of": {"face": "(1 0 -1 1)", "terminations": ["half a plane of Al, with Al at 0.42 Å and Ni at 0.50 Å beneath it as cut", "half a plane of Al, with Al at 0.42 Å and Ni at 0.50 Å beneath it as cut"]}, "method": {"name": "r²SCAN on a slab", "program": "dft", "known_error": "In our r²SCAN tests, work functions were 0.2 eV too low on average and up to 0.7 (37 faces of 16 crystals), and five elements' mean surface energies within 21% of measurement; compounds' are untested."}, "notes": ["The slab has no spin, so any moment that Ni would take up at the face is left out.", "The surface stress is rough: in our test on one face of a metal, it went from 0.8 to 1.9 N/m with the mesh and the thickness.", "The cut leaves half of one plane on each side, and a face that ends in a whole plane can have very different values.", "The cut breaks 20.7 Al–Al (2.61 to 2.82 Å), 13.3 Ni–Al (2.43 to 2.60 Å), 4.4 Y–Al (2.98 to 3.05 Å) and 3.0 Y–Ni (3.27 Å) bonds per nm², for the two new faces together.", "The slab's two sides end in the same planes, but their atoms may lie differently, so its energy and stress are their means, and any pair of numbers has one for each.", "The slab is bare and stoichiometric. A learned potential (PET-OMat) chose its cut and starting positions, from which r²SCAN relaxed it, with its middle held. A reconstruction may have been missed, and no other thickness was tried."], "structure": {"cell": {"a": 7.246, "c": 27.264}, "sites": [["Y", "6c", 0, 0, 0.1669], ["Ni", "18f", 0, 0.3397, 0.582], ["Al", "6c", 0, 0, 0.0519], ["Al", "6c", 0, 0, 0.2818], ["Al", "6c", 0, 0, 0.3869], ["Al", "9d", 0.3341, 0, 0], ["Al", "9e", 0.208, 0, 0.5], ["Al", "18f", 0, 0.6708, 0.432]], "relaxed_in": "r²SCAN", "starting_structure": "a calculated one from the Open Quantum Materials Database", "slab": {"atoms": 104, "thickness_A": 12.2, "surface_cell": {"a": 10.0, "b": 14.32, "gamma": 109.4}}}, "values": {"mean_surface_energy_J_per_m2": 1.72, "work_function_eV": [4.58, 4.58], "mean_tensile_surface_stress_averaged_over_directions_N_per_m": 1.9, "outer_atoms_move_out_from_slab_middle_A": [{"Al": 0.03}, {"Al": 0.02}]}, "ground_state": {"method": "r²SCAN", "program": "dft", "energy_above_hull_meV_per_atom": 0, "magnetic_order": "none"}, "notes_on_the_results": {"notes": ["Another cut of this face gives 1.72 J/m², as the mean of its two sides."]}, "run_times": {"this_property": ["The learned potential PET-OMat, first guess at the structure, which DFT may not use (26 atoms): 11 s on 4 vCPUs (AMD EPYC).", "The learned potential PET-OMat, screening and relaxations of candidate slabs, 4 runs: from 2.3 min (at most 200 atoms, 2 faces) to 6.5 min (at most 112 atoms, 12 faces) on 16 vCPUs (AMD EPYC), summing to 14 min.", "r²SCAN relaxation in a fixed cell, 5 runs (cell with vacuum): from 26 s (52 atoms, 25 k-points, 4 steps) to 4.3 min (104 atoms, 12 k-points, 5 steps) on 16 vCPUs, summing to 10 min.", "r²SCAN single point, 10 runs: from 39 s (26 atoms, 8×8×8 k-mesh) to 3.2 min (104 atoms, 24 k-points, cell with vacuum) on 16 vCPUs, summing to 16 min.", "Together these used 11 vCPU-hours.", "These runs were for 5 cuts of its faces together."]}}